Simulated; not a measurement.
{"formula": "YB6", "space_group": "Pm-3m", "property": "sound speeds, the Debye temperature, and rough estimates of the thermal conductivity", "method": {"name": "Christoffel's equation for sound, starting from the crystal as relaxed in BLYP", "program": "dft", "run_in": "BLYP", "by_quantity": ["Debye temperature, longitudinal speed of sound, transverse speed of sound: BLYP, from the elastic constants"], "in_general": "The elastic constants, from strained cells in the ground state's own method, give the speeds and the Debye temperature. Cahill's model gives the conductivity of a glass, and Slack's formula a rough one for the crystal, with no scattering calculated and the anharmonicity guessed from Poisson's ratio. In our test on 51 measured crystals, with r²SCAN's elastic constants, Slack's was typically off by a factor of 2.6, either way. The ground state's own program gives the stresses. Our own scripts fit the elastic constants to them, and apply the published formulas."}, "values": {"longitudinal_sound_speed_of_a_polycrystal_in_km/s": 8.6, "shear_sound_speed_of_a_polycrystal_in_km/s": 4.63, "Debye_mean_of_the_sound_speeds_in_km/s": 4.72, "highest_sound_speed_in_any_direction_in_km/s": 10.95, "lowest_sound_speed_in_any_direction_in_km/s": 3.13, "acoustic_impedance_of_a_polycrystal_in_MRayl": 31.4, "Debye_temperature_from_the_elastic_constants_in_K": 652, "least_lattice_thermal_conductivity_at_300_K_by_Cahill's_model_in_W/(m_K)": 1.52, "lattice_thermal_conductivity_at_300_K_by_Slack's_formula_in_W/(m_K)": null}, "structure": {"cell": {"a": 4.122}, "sites": [["Y", "1a", 0, 0, 0], ["B", "6f", 0.199, 0.5, 0.5]], "relaxed_in": "BLYP", "starting_structure": "a calculated one from the Materials Project"}, "notes_on_the_results": {"notes": ["Sound, from the elastic constants by the DFT code's BLYP: in a polycrystal 8.60 km/s lengthwise and 4.63 in shear, from a bulk modulus of 165 GPa, a shear modulus of 78.1 GPa and a density of 3.65 g/cm³. Its acoustic impedance is 31.4 MRayl.", "The three waves' speeds in km/s are 10.95, 3.13 and 3.13 along a. Over all directions they range from 3.13 to 10.95.", "Debye temperature: 652 K, from a mean speed of 4.72 km/s, which is over the single crystal's directions and weights the slowest waves most.", "Cahill's model gives 1.52 W/(m K) at 300 K for the conductivity that its lattice would have as a glass, which is roughly the least that it could have.", "In BLYP it is a metal, whose electrons carry and scatter heat, so Slack's estimate is left out."]}, "run_times": {"this_calculation": ["BLYP relaxation in a fixed cell for the elastic constants, 2 runs (7 atoms, 17×17×17 k-mesh, 5 steps): 11 to 37 s each on 16 vCPUs."]}}